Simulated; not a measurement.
{"material": "Fm-3m TaN(100) on Pm-3m Pd₃Sn(100)", "family": "joints between two conductors", "design": {"substrate": "Pd3Sn", "film": "TaN Fm-3m", "fit": 1}, "method": "One abrupt interface between two stoichiometric slabs in vacuum, at 0 K, with the film strained to the substrate. Each crystal was relaxed beforehand in r²SCAN+rVV10 in VASP. The learned potential PET-MAD ranked its faces and endings, and with D3 chose the arrangement, and but for a ferromagnet set the film's thinning and inner displacements and each slab's far face, which DFT holds as they are. r²SCAN+rVV10 in our DFT code (PAW, 480 eV, dipole correction) relaxed up to 6 Å on each side of the interface, and the same atoms of each slab alone, for up to three pairs of endings. The values are those of the pair with the highest work of separation less what its two cuts cost in the potential.", "check_against_measurements": {"summary": "The works were compared with published values for 30 pairs. The 6 pairs of solid elements, whose values rest on estimated surface energies, were 0.27 J/m² off (root mean square), but the 24 of a metal on a carbide, nitride or boride, mostly measured as liquid drops and then raised by 28% (the median by which the solid metals' calculated surface energies exceed their liquids' measured surface tensions), were 1.3 J/m² too high on average, and their differences hardly beat predicting none (1.15 against 1.26 J/m²). The work functions of 41 faces, nearly all of elements, were 0.31 eV off, and 0.11 eV too low on average. Works between other compounds, and the distance, are unchecked. About a fifth of the library was added after this comparison: most of its magnets, ordered alloys and semimetals, every crystal of over 24 atoms, and those with Pr, Nd or a noble gas.", "properties": {"work of separation": {"bar": "missed, with an error in a change of 1.18 J/m², against a bar of 0.45 and 1.44 for predicting no change", "least_change_taken_as_resolved": "1.45 J/m²"}, "contact potential": {"bar": "missed, with an error in a change of 0.41 eV, against a bar of 0.30 and 0.82 for predicting no change", "least_change_taken_as_resolved": "0.45 eV"}}}, "known_limit": "Where a line on other endings gives only their values, their warnings weren't printed. Such an ending may have a field, charge in its bands, next to no gap or rearranged atoms, as about half of those in a test of junctions did.", "warnings": ["Nothing tests whether the two crystals would react, or whether this interface could be grown. Other faces, endings or oxygen contents can give very different values."], "substrate": {"formula": "Pd3Sn", "space_group": "Pm-3m", "lattice_lengths_A": [3.993, 3.993, 3.993], "face": "(100)", "cells_in_the_ending": 1, "outer_planes_before_relaxing": "Pd₂, PdSn at 2.0 Å", "bare_work_function_eV": 5.0}, "film": {"formula": "TaN", "space_group": "Fm-3m", "lattice_lengths_A": [4.389, 4.389, 4.389], "face": "(100)", "cells_in_the_ending": 1, "outer_planes_before_relaxing": "TaN, TaN at 2.2 Å", "bare_work_function_eV": 3.14}, "fit": "8 cells of TaN(100) on 5 of Pd₃Sn(100), with [010] along [012], in 79.7 Å² and 156 atoms; the film is strained by +1.7% and +1.7% in the plane and −0.4% along its normal", "values": {"work_of_separation_J_per_m2": 2.92, "shortest_distance_across_A": 2.32, "contact_potential_eV": -1.86}, "standard_errors": {}, "definitions": {"work_of_separation_J_per_m2": "The energy to part the interface into two relaxed slabs, with the film still strained.", "shortest_distance_across_A": "The shortest distance between an atom of the substrate and one of the film.", "contact_potential_eV": "The film's work function less the substrate's, on the bare faces that join."}, "search": ["the learned potential PET-MAD, with D3's dispersion, relaxed 32 placings of 2 pairs of endings, and has a work of separation of 3.02 J/m² for this one", "Pd₃Sn ends, before relaxing and in one cell of its face, in Pd₂, PdSn at 2.0 Å", "TaN ends, before relaxing and in one cell of its face, in TaN, TaN at 2.2 Å"], "other_endings": ["in the same DFT with Pd₃Sn ending in PdSn, Pd₂ at 2.0 Å, which ranks 0.94 J/m² behind: contact potential −0.99 eV and work of separation 1.97 J/m²"], "bonding": "shortest distance across 2.32 Å (N–Pd, the film's atom first); contacts within 1.17 times their covalent radii and 0.7 Å of both atoms' shortest: N–Pd 5.0 per nm² at 2.32–2.43 Å, Ta–Pd 22.6 per nm² at 2.51–3.29 Å", "structure": {"cell_A": [[3.993, 7.986, 0.0], [-7.986, 3.993, 0.0], [0.0, 0.0, 38.4]], "symbols": "Pd Sn Pd Pd Pd Sn Pd Pd Pd Sn Pd Pd Pd Sn Pd Pd Pd Sn Pd Pd Pd Sn Pd Pd Pd Sn Pd Pd Pd Sn Pd Pd Pd Sn Pd Pd Pd Sn Pd Pd Pd Sn Pd Pd Pd Sn Pd Pd Pd Sn Pd Pd Pd Sn Pd Pd Pd Sn Pd Pd Ta N Ta N Ta N Ta N Ta N Ta N Ta N Ta N Ta N Ta N Ta N Ta N Ta N Ta N Ta N Ta N Ta N Ta N Ta N Ta N Ta N Ta N Ta N Ta N Ta N Ta N Ta N Ta N Ta N Ta N Ta N Ta N Ta N Ta N Ta N Ta N Ta N Ta N Ta N Ta N Ta N Ta N Ta N Ta N Ta N Ta N Ta N Ta N", "substrate_atoms": 60, "positions_from_the_learned_potential_A": [[-2.0, 5.99, 7.5], [-3.99, 3.99, 7.53], [-3.99, 5.99, 9.46], [-2.0, 3.99, 9.46], [-2.0, 5.99, 11.45], [-3.99, 3.99, 11.48], [-3.99, 5.98, 13.43], [-1.99, 3.99, 13.45], [-2.04, 5.99, 15.43], [-4.0, 3.99, 15.44], [-4.0, 6.04, 17.51], [-2.02, 3.96, 17.37], [-2.0, 9.98, 7.5], [-3.99, 7.99, 7.53], [-3.99, 9.98, 9.46], [-2.0, 7.99, 9.46], [-2.0, 9.98, 11.45], [-3.99, 7.99, 11.48], [-3.98, 9.98, 13.46], [-2.0, 7.99, 13.46], [-1.95, 9.99, 15.43], [-4.04, 7.95, 15.43], [-3.94, 9.98, 17.36], [-2.0, 7.99, 17.38], [-5.99, 5.99, 7.5], [-0.0, 0.0, 7.53], [-0.0, 2.0, 9.46], [-5.99, 3.99, 9.46], [-5.99, 5.99, 11.45], [3.99, 7.99, 11.48], [-0.0, 2.0, 13.45], [-6.0, 4.0, 13.45], [-5.97, 6.01, 15.41], [3.96, 7.98, 15.44], [-0.01, 2.0, 17.37], [-5.97, 4.03, 17.38], [2.0, 5.99, 7.5], [-0.0, 3.99, 7.53], [-0.0, 5.99, 9.46], [2.0, 3.99, 9.46], [1.99, 5.99, 11.45], [-0.0, 3.99, 11.48], [-0.01, 6.0, 13.46], [1.99, 4.0, 13.43], [1.99, 5.99, 15.43], [0.04, 4.0, 15.44], [-0.06, 6.0, 17.37], [1.94, 4.02, 17.52], [-2.0, 2.0, 7.5], [-0.0, 7.99, 7.53], [-3.99, 2.0, 9.46], [2.0, 7.99, 9.46], [-2.0, 2.0, 11.45], [-0.0, 7.99, 11.48], [-3.99, 2.0, 13.42], [2.0, 7.97, 13.43], [-2.02, 1.97, 15.41], [0.04, 8.03, 15.44], [0.01, 9.94, 17.53], [2.05, 7.95, 17.5], [-7.51, 4.42, 30.56], [-1.52, 1.42, 30.9], [-1.42, 1.47, 28.64], [-7.41, 4.47, 28.42], [-7.53, 4.43, 26.24], [-1.55, 1.43, 26.4], [-1.28, 1.54, 24.14], [-7.23, 4.53, 24.17], [-7.63, 4.49, 22.05], [-1.62, 1.51, 21.86], [-1.55, 1.67, 19.61], [-7.52, 4.45, 19.93], [-5.51, 8.41, 30.56], [0.48, 5.42, 30.9], [0.58, 5.46, 28.64], [-5.41, 8.46, 28.42], [-5.53, 8.42, 26.24], [0.44, 5.42, 26.4], [0.72, 5.54, 24.14], [-5.24, 8.52, 24.14], [-5.62, 8.46, 22.02], [0.36, 5.5, 21.95], [0.57, 5.33, 19.79], [-5.47, 8.45, 19.85], [-2.52, 9.41, 30.56], [-4.51, 10.41, 30.9], [-4.41, 10.45, 28.64], [-2.42, 9.46, 28.42], [-2.54, 9.42, 26.24], [-4.55, 10.41, 26.4], [-4.57, 10.67, 24.14], [-2.6, 9.71, 24.18], [-2.38, 9.37, 22.07], [-4.39, 10.35, 21.94], [-4.56, 10.6, 19.79], [-2.47, 9.47, 19.95], [-3.52, 2.42, 30.56], [-5.51, 3.42, 30.9], [-5.41, 3.46, 28.64], [-3.42, 2.47, 28.42], [-3.53, 2.43, 26.24], [-5.54, 3.43, 26.4], [-5.27, 3.54, 24.15], [-3.24, 2.54, 24.15], [-3.62, 2.48, 22.03], [-5.63, 3.5, 21.95], [-5.43, 3.31, 19.79], [-3.49, 2.47, 19.86], [-4.52, 5.41, 30.56], [-6.51, 6.41, 30.9], [-6.41, 6.46, 28.64], [-4.42, 5.47, 28.42], [-4.53, 5.43, 26.24], [-6.54, 6.42, 26.4], [-6.56, 6.67, 24.14], [-4.6, 5.71, 24.14], [-4.4, 5.37, 22.02], [-6.39, 6.36, 21.85], [-6.43, 6.26, 19.6], [-4.48, 5.45, 19.85], [-1.52, 6.41, 30.56], [-3.52, 7.41, 30.9], [-3.42, 7.46, 28.64], [-1.42, 6.46, 28.42], [-1.54, 6.42, 26.24], [-3.55, 7.42, 26.4], [-3.28, 7.53, 24.15], [-1.24, 6.53, 24.17], [-1.64, 6.48, 22.07], [-3.62, 7.49, 21.87], [-3.49, 7.63, 19.66], [-1.51, 6.44, 19.95], [1.47, 7.41, 30.56], [-0.52, 8.41, 30.9], [-0.42, 8.45, 28.64], [1.57, 7.46, 28.42], [1.46, 7.42, 26.24], [-0.55, 8.42, 26.4], [-0.56, 8.67, 24.15], [1.39, 7.71, 24.14], [1.59, 7.38, 22.01], [-0.4, 8.36, 21.86], [-0.48, 8.28, 19.64], [1.49, 7.47, 19.85], [-0.52, 3.42, 30.56], [-2.52, 4.42, 30.9], [-2.42, 4.46, 28.64], [-0.42, 3.47, 28.42], [-0.54, 3.43, 26.24], [-2.55, 4.43, 26.4], [-2.57, 4.68, 24.14], [-0.6, 3.72, 24.17], [-0.38, 3.38, 22.06], [-2.39, 4.36, 21.94], [-2.54, 4.63, 19.79], [-0.46, 3.47, 19.94]], "relaxed_positions_A": [[-2.0, 5.99, 7.5], [-3.99, 3.99, 7.53], [-3.99, 5.99, 9.46], [-2.0, 3.99, 9.46], [-2.0, 5.99, 11.45], [-3.99, 3.99, 11.48], [-4.0, 5.99, 13.41], [-1.99, 3.98, 13.48], [-2.06, 6.01, 15.41], [-4.03, 4.01, 15.42], [-3.98, 6.02, 17.61], [-2.04, 3.95, 17.28], [-2.0, 9.98, 7.5], [-3.99, 7.99, 7.53], [-3.99, 9.98, 9.46], [-2.0, 7.99, 9.46], [-2.0, 9.98, 11.45], [-3.99, 7.99, 11.48], [-3.99, 9.98, 13.47], [-2.0, 7.99, 13.45], [-1.95, 9.99, 15.4], [-4.03, 7.94, 15.45], [-3.94, 10.02, 17.34], [-2.01, 8.0, 17.39], [-5.99, 5.99, 7.5], [-0.0, 0.0, 7.53], [-0.0, 2.0, 9.46], [-5.99, 3.99, 9.46], [-5.99, 5.99, 11.45], [3.99, 7.99, 11.48], [-0.0, 2.0, 13.46], [-6.01, 4.0, 13.45], [-5.96, 6.01, 15.42], [3.95, 8.0, 15.48], [-0.02, 2.03, 17.37], [-5.96, 4.05, 17.38], [2.0, 5.99, 7.5], [-0.0, 3.99, 7.53], [-0.0, 5.99, 9.46], [2.0, 3.99, 9.46], [1.99, 5.99, 11.45], [-0.0, 3.99, 11.48], [-0.01, 5.99, 13.46], [1.99, 4.01, 13.43], [1.99, 6.02, 15.43], [0.05, 4.01, 15.45], [-0.08, 5.97, 17.38], [1.97, 4.0, 17.46], [-2.0, 2.0, 7.5], [-0.0, 7.99, 7.53], [-3.99, 2.0, 9.46], [2.0, 7.99, 9.46], [-2.0, 2.0, 11.45], [-0.0, 7.99, 11.48], [-3.99, 2.0, 13.41], [2.0, 7.97, 13.41], [-2.04, 1.93, 15.4], [0.02, 8.0, 15.45], [-0.03, 9.93, 17.47], [2.0, 7.99, 17.57], [-7.48, 4.51, 30.55], [-1.49, 1.52, 30.89], [-1.39, 1.56, 28.63], [-7.38, 4.56, 28.41], [-7.5, 4.52, 26.23], [-1.52, 1.52, 26.39], [-1.37, 1.35, 24.2], [-7.21, 4.6, 24.13], [-7.6, 4.5, 22.02], [-1.5, 1.64, 21.92], [-1.5, 1.72, 19.7], [-7.44, 4.49, 19.91], [-5.49, 8.5, 30.55], [0.5, 5.51, 30.89], [0.61, 5.55, 28.63], [-5.39, 8.55, 28.41], [-5.5, 8.51, 26.23], [0.47, 5.52, 26.39], [0.65, 5.34, 24.2], [-5.22, 8.6, 24.06], [-5.54, 8.46, 21.92], [0.48, 5.64, 22.03], [0.7, 5.33, 19.86], [-5.37, 8.51, 19.69], [-2.49, 9.5, 30.55], [-4.49, 10.5, 30.89], [-4.39, 10.54, 28.63], [-2.39, 9.55, 28.41], [-2.51, 9.51, 26.23], [-4.52, 10.51, 26.39], [-4.51, 10.71, 24.14], [-2.51, 9.76, 24.18], [-2.34, 9.43, 22.09], [-4.35, 10.38, 21.99], [-4.49, 10.66, 19.82], [-2.41, 9.53, 19.97], [-3.49, 2.51, 30.55], [-5.48, 3.51, 30.89], [-5.38, 3.56, 28.63], [-3.39, 2.56, 28.41], [-3.51, 2.52, 26.23], [-5.52, 3.52, 26.39], [-5.24, 3.61, 24.18], [-3.37, 2.31, 24.09], [-3.5, 2.6, 21.95], [-5.59, 3.55, 22.02], [-5.29, 3.33, 19.85], [-3.38, 2.55, 19.73], [-4.49, 5.5, 30.55], [-6.48, 6.51, 30.89], [-6.38, 6.55, 28.63], [-4.39, 5.56, 28.41], [-4.5, 5.52, 26.23], [-6.52, 6.51, 26.39], [-6.5, 6.72, 24.12], [-4.52, 5.76, 24.13], [-4.35, 5.4, 22.04], [-6.37, 6.4, 21.85], [-6.43, 6.35, 19.58], [-4.45, 5.46, 19.9], [-1.49, 6.5, 30.55], [-3.49, 7.5, 30.89], [-3.39, 7.55, 28.63], [-1.39, 6.56, 28.41], [-1.51, 6.52, 26.23], [-3.52, 7.51, 26.39], [-3.26, 7.61, 24.17], [-1.37, 6.3, 24.16], [-1.5, 6.6, 22.06], [-3.52, 7.51, 21.9], [-3.47, 7.71, 19.72], [-1.42, 6.5, 19.95], [1.5, 7.5, 30.55], [-0.49, 8.5, 30.89], [-0.39, 8.55, 28.63], [1.6, 7.55, 28.41], [1.49, 7.51, 26.23], [-0.53, 8.51, 26.39], [-0.62, 8.46, 24.12], [1.34, 7.46, 24.09], [1.7, 7.55, 21.95], [-0.34, 8.48, 21.82], [-0.46, 8.38, 19.58], [1.51, 7.5, 19.78], [-0.5, 3.51, 30.55], [-2.49, 4.51, 30.89], [-2.39, 4.55, 28.63], [-0.39, 3.56, 28.41], [-0.51, 3.52, 26.23], [-2.52, 4.52, 26.39], [-2.65, 4.47, 24.11], [-0.66, 3.48, 24.15], [-0.28, 3.53, 22.05], [-2.33, 4.49, 21.89], [-2.4, 4.71, 19.65], [-0.41, 3.55, 19.94]], "largest_force_eV_per_A": 0.07}, "run_times": ["structure search with the learned potential PET-MAD and D3 (156 atoms): 385 s on 16 vCPUs (AMD EPYC).", "r²SCAN+rVV10 relaxation of a slab in our DFT code, 7 runs (60 to 156 atoms): 35 to 1,779 s each on 16 vCPUs (AMD EPYC, Intel Xeon).", "r²SCAN+rVV10 single point of a slab in our DFT code, 5 runs (60 to 156 atoms): 35 to 377 s each on 16 vCPUs (AMD EPYC, Intel Xeon)."]}